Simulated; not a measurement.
{"formula": "V6NS2", "space_group": "C2/m", "property": "plasma frequency and Fermi velocity", "method": {"name": "r²SCAN", "program": "The DFT code and BoltzTraP2 26.3.1", "known_error": "In our tests on 28 metals, its plasma frequencies missed the measured ones by 13% in the median and were mostly too high, most of all in the magnets Fe and FeSn, at 1.7 and 2.6 times the measured."}, "notes": ["BoltzTraP2 interpolated the bands from 1366 irreducible k-points. The sums over the Fermi surface are at 300 K, without spin–orbit coupling. The plasma frequency is Drude's, unscreened. All electrons are taken to have one mean free path λ, which isn't calculated. Correlations that make electrons heavier are left out.", "These are the figures of the magnetic order that is given, and can change much with that order."], "caution": "The crystal's structure or ground state is in some doubt; see the notes after the results.", "structure": {"cell": {"a": 9.735, "b": 3.127, "c": 7, "beta": 91}, "sites": [["V", "4i", 0.0449, 0, 0.7156], ["V", "4i", 0.3535, 0, 0.567], ["V", "4i", 0.3776, 0, 0.9496], ["N", "2a", 0, 0, 0], ["S", "4i", 0.2643, 0, 0.2437]], "relaxed_in": "r²SCAN", "starting_structure": "a calculated one from the Alexandria database"}, "values": {"plasma_frequency_eV": 2.95, "rms_fermi_velocity_1e5_m_per_s": 2.35, "resistivity_times_mean_free_path_1e-16_ohm_m2": 14.4, "lowest_plasma_frequency_eV": 2.59, "highest_plasma_frequency_eV": 3.15, "resistivity_times_mean_free_path_along_best_axis_1e-16_ohm_m2": 12.2, "resistivity_times_mean_free_path_along_worst_axis_1e-16_ohm_m2": 18.6}, "ground_state": {"method": "r²SCAN", "program": "dft", "energy_above_hull_meV_per_atom": 147, "magnetic_order": "antiferromagnetic", "kind_of_order_is_decided_in_this_method": false}, "notes_on_the_results": {"notes": ["The plasma frequency is 3.15 eV along b, 3.07 at 14° from [10−1] and 2.59 at 4° from [101], with a root mean square of 2.95. On their own k-mesh, these sums have 0.71 states per eV and atom at the Fermi level.", "The resistivity times λ is 12.2 × 10⁻¹⁶ Ω m² along b, 13.8 at 18° from [10−1] and 18.6 along [101], with a harmonic mean of 14.4.", "The remaining notes are on the crystal's structure and ground state.", "The magnetic order is undecided, since the lowest states are too close to rank with confidence. DFT often gives a metal weak moments that the real one lacks, so this one's may not be real."]}, "run_times": {"this_property": ["r²SCAN single point with band energies, 6 runs (9 atoms, 864 k-points, spin-polarised): from 40 s (bands at 513 k-points) to 86 s (bands at 683 k-points) on 16 vCPUs, summing to 6.5 min.", "BoltzTraP2, band interpolation and Boltzmann transport, 3 runs (9 atoms, 14 bands): from 6 s (208 irreducible k-points) to 12 s (1,366 irreducible k-points) on 4 vCPUs (Intel Xeon), summing to 24 s.", "Together these used 1.8 vCPU-hours."]}}